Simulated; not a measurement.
{"formula": "BaCaCuF6", "space_group": "Imma", "property": "relaxed structure and formation energy", "method": {"name": "r²SCAN", "program": "dft", "known_error": "On oxides and halides in our tests, it missed measured formation enthalpies by 0.07 eV per atom and volumes by 1% on average. Its competing phases and elements may have used any of our builds. Put on one zero, their energies agreed within 0.13 meV per atom in nine of ten, but about one magnetic run in fifty ended in another state."}, "notes": ["A learned potential took the relaxation's first steps, and DFT finished it. No distortion of lower symmetry was looked for, except any that an order of spins or orbitals brings, so the crystal may be unstable against one.", "The hull is built from a list of measured and predicted phases of these elements, in the same method. Most of those were relaxed by a learned potential and then loosely by DFT, which in a few left the potential's cell as it was.", "In our tests the cohesive energies of 22 transition metals missed by 0.4 eV per atom on average, and a compound carries its elements' errors in proportion.", "A label such as F1 counts that element's sites, in the structure's order.", "The formation energy is relative to bcc Ba, fcc Ca, fcc Cu and F₂ molecules.", "Our list of phases has no other structure of this formula, so none was compared.", "r²SCAN can choose the wrong magnetic order, or give one to a crystal that really has none."], "caution": "Some of these results are doubtful; see the notes after them.", "values": {"formation_energy_eV_per_atom": -3.376, "energy_above_hull_meV_per_atom": 69, "cohesive_energy_eV_per_atom": 4.85, "band_gap_eV": 1.34, "gap_is_direct": false, "least_direct_gap_eV": 1.37, "density_g_per_cm3": 4.46, "volume_Å3_per_atom": 14.67, "magnetic_order": "antiferromagnetic", "kind_of_order_is_decided_in_this_method": true, "net_moment_μB_per_formula_unit": 0.0, "dimensions_of_bonding": 3, "is_polar": false, "nearest_neighbours_Å": {"Cu–F": 1.93, "Ca–F": 2.25, "Ba–F": 2.7}, "neighbours": {"Ba": "9 F (4 at 2.70, 1 at 2.71 and 4 at 2.85 Å)", "Ca": "8 F (2 at 2.25, 2 at 2.29 and 4 at 2.54 Å)", "Cu": "6 F (4 at 1.93 and 2 at 2.17 Å) [CuF₆ octahedron, uneven bonds, angles 79 to 101°]", "F1": "2 Cu at 2.17 Å and 2 Ca at 2.25 Å", "F2": "2 Ca at 2.29 Å (104° apart) and 1 Ba at 2.71 Å", "F3": "1 Cu at 1.93 Å, 1 Ca at 2.54 Å and 2 Ba at 2.70 and 2.85 Å"}, "shortest_distances_of_other_pairs_Å": {"Ca–Cu": 3.58, "Ca–Ca": 3.6, "Cu–Cu": 3.68, "Ba–Cu": 3.82, "Ba–Ba": 3.99}, "lowest_mixture_of_other_formulas": [{"formula": "Ba2CuF6", "space_group": "Cmce", "share_of_atoms": 0.5, "formation_energy_eV_per_atom": -3.434, "structure_is_from": "the Materials Project"}, {"formula": "CaCuF4", "space_group": "I4/mcm", "share_of_atoms": 0.333, "formation_energy_eV_per_atom": -3.06, "structure_is_from": "the Materials Project"}, {"formula": "CaF2", "space_group": "Fm-3m", "share_of_atoms": 0.167, "formation_energy_eV_per_atom": -4.245, "structure_is_from": "the Materials Project"}], "energy_above_that_mixture_meV_per_atom": 69}, "structure": {"cell": {"a": 7.209, "b": 7.352, "c": 9.963}, "sites": [["Ba", "4e", 0, 0.25, 0.664], ["Ca", "4c", 0.25, 0.25, 0.25], ["Cu", "4a", 0, 0, 0], ["F", "4e", 0, 0.25, 0.1148], ["F", "4e", 0, 0.25, 0.3924], ["F", "16j", 0.1893, 0.0507, 0.868]], "relaxed_in": "r²SCAN", "before_relaxation": {"source": "a calculated one from the Alexandria database", "space_group": "Imma", "cell": {"a": 7.255, "b": 7.549, "c": 10.095}, "sites": [["Ba", "4e", 0, 0.25, 0.6625], ["Ca", "4c", 0.25, 0.25, 0.25], ["Cu", "4a", 0, 0, 0], ["F", "4e", 0, 0.25, 0.1163], ["F", "4e", 0, 0.25, 0.393], ["F", "16j", 0.1902, 0.0509, 0.8679]]}}, "notes_on_the_results": {"notes": ["Through its 9 F, Ba shares faces with 2 Ba, edges with 4 Ca and 2 Cu, and corners with 2 Ca and 4 Cu. Through its 8 F, Ca shares edges with 4 Ba, 2 Ca and 4 Cu, and corners with 2 Ba. Through its 6 F, Cu shares edges with 2 Ba and 4 Ca, and corners with 4 Ba and 2 Cu (Cu–F–Cu 116°).", "The band gap is indirect, from Γ to the zone-boundary point k = (0, 0.5, 0.5). The least direct gap lies at a point near k = (0.21, 0.04, 0.61). Here k is in the reciprocal axes of the conventional cell.", "Without a U, the gap in r²SCAN of a compound with moments on an open d shell can be several times too narrow."]}, "run_times": {"relaxation_and_ground_state": ["The learned potential PET-MAD, first guess at the structure, which DFT may not use (18 atoms): 13 s on 4 vCPUs (Intel Xeon).", "r²SCAN single point, 4 runs (18 atoms): from 18 s (4×4×4 k-mesh, light settings) to 32 s (72 k-points, spin-polarised, light settings) on 4 vCPUs (AMD EPYC), summing to 1.8 min.", "r²SCAN single point, 11 runs (spin-polarised): from 9 s (36 atoms, 36 k-points, light settings) to 34 s (72 atoms, 16 k-points, light settings) on 16 vCPUs (AMD EPYC), summing to 3.2 min.", "r²SCAN relaxation (18 atoms, 4×4×4 k-mesh, spin-polarised, 6 steps): 15 s on 16 vCPUs (AMD EPYC).", "r²SCAN single point with band energies, 2 runs (18 atoms, 144 k-points, spin-polarised): 23 s (bands at 60 k-points) and 30 s (bands at 79 k-points) on 16 vCPUs (AMD EPYC).", "Together these used 77 vCPU-minutes."]}}